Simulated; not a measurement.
{"formula": "La8Zn2Ga", "space_group": "C2/m", "property": "electric field gradients and quadrupole couplings", "method": {"name": "r²SCAN", "program": "dft", "known_error": "In our tests on 74 crystals, 83 quadrupole couplings of various elements lay typically 10% from the measured ones, and within 25% four times in five, though small ones can be far off."}, "notes": ["The gradients are for atoms at rest. Vzz is the tensor's principal value of largest size. A coupling is the size of eQVzz/h, for the isotope's tabulated quadrupole moment Q (Stone, IAEA, INDC(NDS)-0833, 2021). A site's number counts its element's sites in the structure's order."], "caution": "Some of these results are doubtful; see the notes after them.", "values": {"sites": {"La1": {"Vzz_1e21_V_per_m2": 8.35, "asymmetry": 0.56, "isotope": "139La", "quadrupole_coupling_size_MHz": 41.6, "highest_NQR_line_MHz": 8.62}, "La2": {"Vzz_1e21_V_per_m2": 18.4, "asymmetry": 0.66, "isotope": "139La", "quadrupole_coupling_size_MHz": 91.7, "highest_NQR_line_MHz": 18.8}, "La3": {"Vzz_1e21_V_per_m2": 4.76, "asymmetry": 0.67, "isotope": "139La", "quadrupole_coupling_size_MHz": 23.7, "highest_NQR_line_MHz": 4.84}, "La4": {"Vzz_1e21_V_per_m2": -13.9, "asymmetry": 0.0, "isotope": "139La", "quadrupole_coupling_size_MHz": 69.5, "highest_NQR_line_MHz": 14.9}, "Zn": {"Vzz_1e21_V_per_m2": 0.6, "asymmetry": 0.45, "isotope": "67Zn", "quadrupole_coupling_size_MHz": 1.76, "highest_NQR_line_MHz": 0.51}, "Ga": {"Vzz_1e21_V_per_m2": -1.72, "asymmetry": 0.06, "Vzz_axis": "at 38° to its shortest bond (to La)", "isotope": "69Ga", "quadrupole_coupling_size_MHz": 7.12, "highest_NQR_line_MHz": 3.56}}}, "structure": {"cell": {"a": 16.772, "b": 5.409, "c": 8.935, "beta": 121.73}, "sites": [["La", "4i", 0.0978, 0, 0.437], ["La", "4i", 0.181, 0, 0.9706], ["La", "4i", 0.3604, 0, 0.8029], ["La", "4i", 0.4254, 0, 0.2818], ["Zn", "4i", 0.2761, 0, 0.3923], ["Ga", "2a", 0, 0, 0]], "relaxed_in": "r²SCAN", "starting_structure": "a calculated one from the Alexandria database"}, "ground_state": {"method": "r²SCAN", "program": "dft", "energy_above_hull_meV_per_atom": 45, "magnetic_order": "none"}, "notes_on_the_results": {"notes": ["By Löwdin's projections, Ga's p orbital along the axis of Vzz holds 0.80 electrons, and the two across it 0.79 each on average. These counts move charge from anions to cations, so they compare only between sites with like neighbours, and to about 0.03 electron. In our tests an imbalance of under 0.2 electron followed the gradient poorly.", "At La1, La2, La3, La4 and Zn, a coarser mesh of k-points may change the gradient by up to a quarter, or by 0.04 × 10²¹ V/m² where it is small."]}, "run_times": {"this_property": ["r²SCAN single point with electric field gradients, 2 runs (11 atoms): 20 s (288 k-points) and 37 s (560 k-points) on 16 vCPUs (AMD EPYC).", "r²SCAN single point (11 atoms, 288 k-points): 24 s on 16 vCPUs (AMD EPYC).", "Together these used 22 vCPU-minutes."]}}